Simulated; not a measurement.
{"formula": "V12O29", "space_group": "P-1", "property": "effective masses", "method": {"name": "r²SCAN+U without spin–orbit coupling or phonons, as the bare bands' conductivity masses, averaged over each edge's carriers at 300 K", "program": "The DFT code and BoltzTraP2 26.3.1", "known_error": "We have no test on magnets, whose masses depend strongly on the functional and the U."}, "notes": ["A carrier's mass is the harmonic mean over directions.", "The distance to the next band is the least at one k-point, among the states within 0.1 eV of the edge.", "A density-of-states mass is that of one band with both spins which would hold as many carriers.", "The moments are held in their order, which a real crystal may have lost at 300 K. Another order, even of nearly the same energy, can halve or double a heavy mass.", "Values are capped at 50 mₑ. A heavier mass is only rough, and the interpolation's noise can make it far too light.", "These masses can depend strongly on the U, and with the same U two codes differed by a quarter in one of our tests. Real carriers in such a crystal may hop as small polarons, which are left out.", "Coordinates of k are in the reciprocal axes of the conventional cell.", "The remaining notes are on the crystal's structure and ground state.", "r²SCAN+U can choose the wrong magnetic order, or give one to a crystal that really has none.", "A U can give moments to a compound with one d electron that really has none, as it does the metal SrVO₃, and VO₂, whose ions really pair.", "With a U, an order of the d orbitals can distort a crystal far more than it really does."], "caution": "Some of these results are doubtful; see the notes after them.", "values": {"electron_mass_mₑ": 2.6, "electron_masses_by_direction_mₑ": {"along a": 0.88, "at 2° from b": "over 50", "at 2° from the normal to the ab plane": "over 50"}, "electron_density_of_states_mass_mₑ": 3.2, "effective_density_of_conduction_states_at_300_K_per_cm3": 1.4e+20, "conduction_bottom_at": "zone-boundary point k = (0, 0.5, 0.5)", "distance_to_the_next_conduction_band_of_its_spin_eV": 0.19, "distance_to_the_conduction_bottom_of_the_other_spin_eV": 0.03, "hole_mass_mₑ": 1.9, "hole_masses_by_direction_mₑ": {"along a": 0.63, "along b": "over 50", "normal to the ab plane": "over 50"}, "hole_density_of_states_mass_mₑ": 2.9, "effective_density_of_valence_states_at_300_K_per_cm3": 1.2e+20, "valence_top_at": "zone-boundary point k = (0.5, 0.5, 0.5)", "distance_to_the_next_valence_band_of_its_spin_eV": 0.06, "distance_to_the_valence_top_of_the_other_spin_eV": 1.68}, "structure": {"cell": {"a": 7.184, "b": 10.15, "c": 14.14, "alpha": 78.09, "beta": 82.69, "gamma": 89.99}, "sites": [["V", "2i", 0.0411, 0.3584, 0.3311], ["V", "2i", 0.054, 0.0367, 0.2848], ["V", "2i", 0.0995, 0.2914, 0.1076], ["V", "2i", 0.1603, 0.472, 0.8574], ["V", "2i", 0.1747, 0.1534, 0.7996], ["V", "2i", 0.2187, 0.4063, 0.6262], ["V", "2i", 0.2803, 0.588, 0.3798], ["V", "2i", 0.3252, 0.8474, 0.2008], ["V", "2i", 0.3386, 0.533, 0.1435], ["V", "2i", 0.4026, 0.7123, 0.8906], ["V", "2i", 0.4457, 0.9632, 0.7157], ["V", "2i", 0.4571, 0.6428, 0.6682], ["O", "2i", 0.0075, 0.2722, 0.4368], ["O", "2i", 0.0259, 0.0007, 0.3979], ["O", "2i", 0.0345, 0.5454, 0.3579], ["O", "2i", 0.062, 0.2259, 0.2558], ["O", "2i", 0.0667, 0.8667, 0.2376], ["O", "2i", 0.0907, 0.4897, 0.1685], ["O", "2i", 0.1011, 0.1395, 0.0985], ["O", "2i", 0.132, 0.3782, 0.969], ["O", "2i", 0.1454, 0.1104, 0.9127], ["O", "2i", 0.1466, 0.6542, 0.8851], ["O", "2i", 0.1824, 0.3351, 0.7762], ["O", "2i", 0.1866, 0.9814, 0.7495], ["O", "2i", 0.2002, 0.5928, 0.6995], ["O", "2i", 0.2218, 0.2557, 0.6134], ["O", "2i", 0.2495, 0.5025, 0.5016], ["O", "2i", 0.2794, 0.7427, 0.3834], ["O", "2i", 0.2978, 0.4039, 0.309], ["O", "2i", 0.312, 0.019, 0.2502], ["O", "2i", 0.3225, 0.6626, 0.2199], ["O", "2i", 0.3402, 0.3453, 0.1135], ["O", "2i", 0.3525, 0.8917, 0.0879], ["O", "2i", 0.3659, 0.6225, 0.0325], ["O", "2i", 0.4001, 0.8656, 0.8983], ["O", "2i", 0.4244, 0.5159, 0.8342], ["O", "2i", 0.4347, 0.1327, 0.763], ["O", "2i", 0.4401, 0.7752, 0.7421], ["O", "2i", 0.4634, 0.4551, 0.6419], ["O", "2i", 0.4743, 0.0009, 0.6026], ["O", "2i", 0.4765, 0.7275, 0.5621]], "relaxed_in": "r²SCAN+U (U = 1 eV on V)", "starting_structure": "a calculated one from the Materials Project"}, "ground_state": {"method": "r²SCAN+U", "program": "dft", "energy_above_hull_meV_per_atom": 29, "magnetic_order": "ferromagnetic"}, "notes_on_the_results": {"notes": ["Electrons, whose edge lies at the zone-boundary point k = (0, 0.5, 0.5): 0.88 mₑ along a, 74 at 2° from b and 460 at 2° from the normal to the ab plane, with a harmonic mean of 2.60. Their density-of-states mass, that of one band with both spins which would hold as many carriers as all their valleys do, is 3.17 mₑ. At the edge's own wavevector, the next band of its spin lies 0.24 eV higher. Among the states within 0.1 eV of the edge, that vertical distance falls to about 0.19 eV. The other spin's edge lies about 0.03 eV higher.", "Holes, whose edge lies at the zone-boundary point k = (0.5, 0.5, 0.5): 0.63 mₑ along a, 790 along b and 11000 normal to the ab plane, with a harmonic mean of 1.88. Their density-of-states mass, that of one band with both spins which would hold as many carriers as all their valleys do, is 2.85 mₑ. At the edge's own wavevector, the next band of its spin lies 0.08 eV lower. Among the states within 0.1 eV of the edge, that vertical distance falls to about 0.06 eV. The other spin's edge lies about 1.68 eV lower.", "The gap of these bands, 0.14 eV, is well under HSE06's, 1.15, but HSE06 can overstate the gaps of such compounds, so either may be the nearer.", "The real crystal may be a metal, without these band edges.", "The remaining notes are on the crystal's structure and ground state.", "The crystal's relaxation began in space group C2/m with 41 atoms in the primitive cell, and didn't keep that symmetry."]}, "run_times": {"this_property": ["r²SCAN+U single point with band energies, 9 runs (82 atoms, 160 k-points, spin-polarised): from 6.8 min (bands at 31 k-points) to 21 min (bands at 131 k-points) on 16 vCPUs, summing to 1.7 h.", "BoltzTraP2, band interpolation and Boltzmann transport (82 atoms, 11 bands, 500 irreducible k-points): 6 s on 4 vCPUs (AMD EPYC).", "Together these used 27 vCPU-hours."]}}